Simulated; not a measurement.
{"formula": "ZnTiSb2O6", "space_group": "P1", "property": "spin–orbit splittings at the band edges", "method": {"name": "r²SCAN with spin–orbit coupling", "program": "dft", "known_error": "In our tests on 11 semiconductors with no atom heavier than tellurium, r²SCAN's split-off energies were typically 5% under the measured ones (in Carrier and Wei, arXiv:cond-mat/0403409), while its gaps are usually too narrow, and its spin splittings have had only one test against measurement (Sakano et al., arXiv:1205.3005)."}, "notes": ["The bands, and so the gap, were made self-consistent with spin–orbit coupling, with no atom moved.", "Coordinates of k are in the reciprocal axes of the conventional cell.", "The remaining notes are on the crystal's structure and ground state.", "The gap in r²SCAN is typically 20 to 30% too narrow, by our tests."], "values": {"r²SCAN_gap_without_the_coupling_eV": 2.97, "r²SCAN_gap_with_the_coupling_eV": 2.95, "valence_top_at": "near k = (0.42, −0.58, 0.17)", "conduction_bottom_at": "zone-boundary point k = (0, 0.5, 0)", "valence_spin_splitting_meV": 9, "conduction_spin_splitting_meV": 0, "conduction_spin_splitting_coefficient_α_eV_Å": 0.09}, "structure": {"cell": {"a": 5.383, "b": 5.403, "c": 5.868, "alpha": 116.13, "beta": 113.65, "gamma": 91.84}, "sites": [["Zn", "1a", 0, 0, 0], ["Ti", "1a", 0.4858, 0.4484, 0.9703], ["Sb", "1a", 0.3461, 0.7213, 0.5621], ["Sb", "1a", 0.8652, 0.3061, 0.5548], ["O", "1a", 0.1335, 0.2289, 0.8601], ["O", "1a", 0.1585, 0.258, 0.4075], ["O", "1a", 0.178, 0.6877, 0.8367], ["O", "1a", 0.6268, 0.1341, 0.8705], ["O", "1a", 0.6402, 0.6235, 0.3508], ["O", "1a", 0.6665, 0.6425, 0.8399]], "relaxed_in": "r²SCAN", "starting_structure": "a calculated one from the Alexandria database"}, "ground_state": {"method": "r²SCAN", "program": "dft", "energy_above_hull_meV_per_atom": 77, "magnetic_order": "none"}, "notes_on_the_results": {"notes": ["Without the coupling, neither edge is a threefold level that lies clear of the other bands, so no split-off energy is given.", "Spins at the valence edge: the band's two branches lie 8.6 meV apart. The edge lies 0.183 Å⁻¹ from the zone-boundary point k = (0.5, −0.5, 0), where time reversal makes them meet, and 5.0 meV higher than the band there. Near that point they part by 2αk, with α of 0.08 eV Å roughly along [3 −2 0], under 0.05 roughly along [2 3 0], and next to nothing at right angles to both. But the edge lies in a direction in which they part far less, so it has been moved by something else, and no linear coefficient describes it.", "Spins at the conduction edge: the band's two branches lie within 1 meV of each other. Near the zone-boundary point k = (0, 0.5, 0) they part by 2αk, with a linear coefficient α of 0.09 eV Å roughly along [3 −1 −2], under 0.05 roughly along [2 2 3], and next to nothing at right angles to both. The spins turn the opposite way to k as k goes round the point, in Dresselhaus's pattern. Their component along any one axis makes up at most 84% of their squared length, with each direction of k weighted by its splitting squared. Rashba's pattern makes up 15% of the spins' squared length, with the same weights."]}, "run_times": {"this_property": ["r²SCAN+SOC single point with band energies (10 atoms, 72 k-points, with a search for the band edges over many further k-points): 28 s on 16 vCPUs (AMD EPYC)."]}}